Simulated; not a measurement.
{"formula": "La6Bi3SbTe2", "space_group": "C2/m", "property": "electric field gradients and quadrupole couplings", "method": {"name": "r²SCAN+rVV10", "program": "dft", "known_error": "In our tests on 74 crystals, 83 quadrupole couplings of various elements lay typically 10% from the measured ones, and within 25% four times in five, though small ones can be far off."}, "notes": ["The gradients are for atoms at rest. Vzz is the tensor's principal value of largest size. A coupling is the size of eQVzz/h, for the isotope's tabulated quadrupole moment Q (Stone, IAEA, INDC(NDS)-0833, 2021, and for Bi arXiv:2503.19488). A site's number counts its element's sites in the structure's order. The gradients are calculated with harder PAW data than usual, which can change the gradients at elements other than Bi by about a tenth.", "Spin–orbit coupling is left out, which can move the gradients at and beside Bi, Sb and Te. In our tests it moved some heavy elements' by next to nothing, and Bi's in Bi₂Se₃ by over half."], "caution": "Some of these results are doubtful; see the notes after them.", "structure": {"cell": {"a": 20.192, "b": 4.637, "c": 9.272, "beta": 103.13}, "sites": [["La", "4i", 0.1648, 0, 0.58], ["La", "4i", 0.1655, 0, 0.085], ["La", "4i", 0.4991, 0, 0.7455], ["Bi", "2a", 0, 0, 0], ["Bi", "4i", 0.3321, 0, 0.6671], ["Sb", "2c", 0, 0, 0.5], ["Te", "4i", 0.3329, 0, 0.1658]], "relaxed_in": "r²SCAN+rVV10", "starting_structure": "a calculated one from the Alexandria database"}, "values": {"sites": {"La1": {"Vzz_1e21_V_per_m2": -3.49, "asymmetry": 0.07, "isotope": "139La", "quadrupole_coupling_size_MHz": 17.4, "highest_NQR_line_MHz": 3.72}, "La2": {"Vzz_1e21_V_per_m2": null}, "La3": {"Vzz_1e21_V_per_m2": 3.49, "asymmetry": 0.0, "isotope": "139La", "quadrupole_coupling_size_MHz": 17.4, "highest_NQR_line_MHz": 3.73}, "Bi1": {"Vzz_1e21_V_per_m2": -5.01, "asymmetry": 0.3, "Vzz_axis": "at 21° to its shortest bond (to La)", "isotope": "209Bi", "quadrupole_coupling_size_MHz": 51.1, "highest_NQR_line_MHz": 8.46}, "Bi2": {"Vzz_1e21_V_per_m2": 2.95, "asymmetry": 0.91, "Vzz_axis": "at 69° to its shortest bond (to La)", "isotope": "209Bi", "quadrupole_coupling_size_MHz": 30.1, "highest_NQR_line_MHz": 4.65}, "Sb": {"Vzz_1e21_V_per_m2": 1.52, "asymmetry": 0.81, "isotope": "121Sb", "quadrupole_coupling_size_MHz": 19.9, "highest_NQR_line_MHz": 5.44}, "Te": {"Vzz_1e21_V_per_m2": -1.58, "asymmetry": 0.5}}}, "ground_state": {"method": "r²SCAN+rVV10", "program": "dft", "energy_above_hull_meV_per_atom": 6, "magnetic_order": "none"}, "notes_on_the_results": {"notes": ["In 10²¹ V/m², Vzz comes out as +0.23 (asymmetry 0.17) at La2. That isn't given as a value, since it changes much with the k-points.", "At Bi2, a coarser mesh of k-points changes the gradient by 11%.", "By Löwdin's projections, Bi1's p orbital along the axis of Vzz holds 1.29 electrons, and the two across it 1.29 each on average; Bi2's p orbital along the axis of Vzz holds 1.29 electrons, and the two across it 1.28 each on average. These counts move charge from anions to cations, so they compare only between sites with like neighbours, and to about 0.03 electron. In our tests an imbalance of under 0.2 electron followed the gradient poorly.", "At La1, La3, Sb and Te, a coarser mesh of k-points may change the gradient by up to a quarter, or by 0.04 × 10²¹ V/m² where it is small.", "Where the asymmetry is near 1, Vzz's sign and axis say little."]}, "run_times": {"this_property": ["r²SCAN+rVV10 single point with electric field gradients, 2 runs (12 atoms, 800 eV cutoff): 59 s (240 k-points) and 1.9 min (540 k-points) on 16 vCPUs (AMD EPYC).", "r²SCAN+rVV10 single point (12 atoms, 240 k-points): 34 s on 16 vCPUs (AMD EPYC).", "Together these used 56 vCPU-minutes."]}}